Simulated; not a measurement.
{"formula": "Pd8In2S", "space_group": "P4/mmm", "property": "orbital make-up of the electronic states", "method": {"name": "r²SCAN, with Löwdin's projections of the states", "program": "our DFT code", "known_error": "In our tests on 61 crystals, our DFT code and VASP agreed within 0.05 eV on a centre and 1 point on a share nine times in ten, but another choice of orbitals often changes a share by 10 to 60% of itself, and typically moves a centre by 0.1 eV, or by 0.3 for an early metal's d and 0.7 for a metal's p."}, "notes": ["Our DFT code projects the states on free atoms' orbitals, made orthogonal by Löwdin's method, and our own script averages over energy, so counts and shares are approximate.", "A shell's centre is the mean energy of the middle 80% of its filled states, over all its element's atoms, and its marks are the means around their 10% and 90% points. Its count includes its share of the bonds, so a formally empty shell has one too.", "Energies are from the Fermi level, and states are counted down to −12 eV, or −17 for In 5s, In 5p and S 3p. A shell may have gaps between its marks, so its centre is a mean and needn't be a level. Weight in a distant band can pull a mark far out, and the centre too.", "Densities of states are of both spins, and are converged to about 5%, except beside narrow peaks and in dips. Those at the Fermi level are averaged over about 0.1 eV, so beside a steep edge they take in its tail.", "The rest of the states lies in shells that aren't named, such as most elements' outer s, or in no orbital, as between the atoms. Most metals' empty p shells aren't projected on, so their neighbours' counts and shares take in part of that weight.", "These states are calculated without spin–orbit coupling, which would split In 5p."], "structure": {"cell": {"a": 3.987, "c": 10.949}, "sites": [["Pd", "2e", 0, 0.5, 0.5], ["Pd", "2g", 0, 0, 0.3158], ["Pd", "4i", 0, 0.5, 0.1322], ["In", "2h", 0.5, 0.5, 0.3194], ["S", "1a", 0, 0, 0]], "relaxed_in": "r²SCAN", "starting_structure": "a calculated one, made by putting other elements into a structure from the Materials Project or the Crystallography Open Database and relaxing it with the learned potential PET-OMat"}, "values": {"filled_shells": {"Pd 4d": {"electrons_per_atom": 9.3, "centre_eV": -2.8, "lower_mark_eV": -4.7, "upper_mark_eV": -1.1}, "In 5s": {"electrons_per_atom": 1.1, "centre_eV": -6.06, "lower_mark_eV": -7.9, "upper_mark_eV": -0.8}, "In 5p": {"electrons_per_atom": 1.9, "centre_eV": -3.77, "lower_mark_eV": -5.8, "upper_mark_eV": -1.3}, "S 3p": {"electrons_per_atom": 4.4, "centre_eV": -6.01, "lower_mark_eV": -7.4, "upper_mark_eV": -1.2}}, "states_at_the_fermi_level_per_eV_per_atom": 0.31, "mean_states_per_eV_per_atom_in_ranges_from_the_fermi_level": {"−1.5 to 0 eV": 0.89, "−0.3 to 0 eV": 0.33, "0 to 0.3 eV": 0.3, "0 to 1.5 eV": 0.34}, "shares_at_the_fermi_level_percent": {"Pd 4d": 55, "S 3p": 13, "In 5s": 7, "In 5p": 5, "the rest": 20}, "states_at_the_fermi_level_per_eV_per_atom_of_its_element": {"Pd 4d": 0.23, "In 5s": 0.12, "In 5p": 0.085, "S 3p": 0.46}}, "ground_state": {"method": "r²SCAN", "program": "our DFT code", "energy_above_hull_meV_per_atom": 5, "magnetic_order": "none"}, "notes_on_the_results": {"notes": ["Within 1.5 eV of the Fermi level the density of states, per eV and atom and averaged over about 0.1 eV, is highest (1.69) at the lower end of that range. Within 1.5 eV of the Fermi level it is lowest (0.25) at +1.10 eV."]}, "run_times": {"this_property": ["Our DFT code, r²SCAN single point with density of states (11 atoms, 324 k-points, 1,734-point k-mesh for the density of states): 20 s on 16 vCPUs (AMD EPYC)."]}}